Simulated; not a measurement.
{"formula": "CuCrO2", "space_group": "R-3m", "property": "the phonon spectrum, its stability, and the vibrational entropy and zero-point energy", "method": {"name": "harmonic phonons, starting from the crystal as relaxed in r²SCAN+U (U = 1 eV on Cr)", "program": "dft", "settings": {"functional": "PBEsol"}, "run_in": "PBEsol", "as_run": ["The crystal was first relaxed again in that method, from 10.90 to 10.47 Å³ per atom. Its largest moment there is 2.25 μB, where r²SCAN+U gave 2.44.", "The LO–TO splitting is from Born charges and ε∞ found by perturbation theory with PBEsol."], "by_quantity": ["standard entropy: PBEsol, harmonic, at 298 K, on the crystal relaxed again in that", "heat capacity: PBEsol, harmonic, at constant volume, at 298 K, on the crystal relaxed again in that", "highest phonon at Γ without LO–TO splitting: PBEsol, harmonic, on the crystal relaxed again in that"], "in_general": "Force constants come from frozen waves, after relaxing the crystal again if the functional is another, and the LO–TO splitting from Born charges. Anharmonicity is left out, so a structure that heat keeps stable can have imaginary modes. Soft modes depend strongly on the cell, and therefore on the functional. Nine in ten simple crystals' entropies lie within 6% of measured ones (76 tests; CRC Handbook; Robie and Hemingway, 1995). The DFT code gives the forces and Born charges. Our own scripts find the force constants and frequencies at the calculated wavevectors. phonopy interpolates between them, and the scripts sum over its modes."}, "structure": {"cell": {"a": 2.972, "c": 17.095}, "sites": [["Cu", "3a", 0, 0, 0], ["Cr", "3b", 0, 0, 0.5], ["O", "6c", 0, 0, 0.1074]], "relaxed_in": "r²SCAN+U (U = 1 eV on Cr)", "starting_structure": "a measured one from the Crystallography Open Database"}, "values": {"has_no_imaginary_phonon_by_PBEsol": true, "lowest_optical_phonon_at_Γ_(negative_if_imaginary)_by_PBEsol_in_cm⁻¹": 138, "highest_phonon_at_Γ_without_the_LO_shift_by_PBEsol_in_cm⁻¹": 686, "lowest_phonon_among_the_waves_that_double_the_cell_(negative_if_imaginary)_by_PBEsol_in_cm⁻¹": 58, "most_imaginary_phonon_(negative_or_0_if_there_is_none)_by_PBEsol_in_cm⁻¹": 0, "top_of_the_phonon_spectrum_by_PBEsol_in_cm⁻¹": 727, "mean_phonon_frequency_by_PBEsol_in_cm⁻¹": 363, "ratio_of_the_lowest_phonon_gap's_upper_edge_to_its_lower_(1_if_there_is_no_gap)_by_PBEsol": 1.04, "zero-point_energy_by_PBEsol_in_meV_per_atom": 67.5, "vibrational_entropy_at_298_K_by_PBEsol_in_J/(K·mol_of_atoms)": 19.7, "harmonic_heat_capacity_at_298_K_by_PBEsol_in_J/(K·mol_of_atoms)": 18.8}, "notes_on_the_results": {"notes": ["Harmonic phonons with PBEsol, by frozen waves at 12 distinct wavevectors, interpolated by phonopy from a superlattice that is at least 9 Å across. The crystal was first relaxed again in that method, from 10.90 to 10.47 Å³ per atom. Its largest moment there is 2.25 μB, where r²SCAN+U gave 2.44. With its moments it has less symmetry than is printed, which can split modes. The LO–TO splitting is from Born charges and ε∞ found by perturbation theory with PBEsol.", "Structure in PBEsol: {\"group\": \"R-3m\", \"cell\": {\"a\": 2.901, \"c\": 17.238}, \"sites\": [[\"Cu\", \"3a\", 0, 0, 0], [\"Cr\", \"3b\", 0, 0, 0.5], [\"O\", \"6c\", 0, 0, 0.1065]]} Neighbours: Cu has 2 O at 1.84 Å (180° apart) and 6 Cu at 2.90 Å. Cr has 6 O at 1.97 Å [CrO₆ octahedron, angles 85 to 95°]. O has 1 Cu at 1.84 Å and 3 Cr at 1.97 Å. The shortest Cr–Cr distance is 2.90 Å and Cu–Cr 3.33 Å.", "Stability: no mode is imaginary at the wavevectors that were calculated, and the interpolation finds none between them, though it can miss a weak instability to a uniform strain.", "At Γ the optical modes are at 138, 140, 373, 439, 450, 482, 513, 675 and 686 cm⁻¹. That is without the field of a longitudinal wave, with which the highest is 727 cm⁻¹. No mode elsewhere is higher.", "On the zone's boundary, where a wave doubles the cell, the lowest mode at each point is 58 cm⁻¹ at q = (0, 0, 3/2), 77 cm⁻¹ at q = (0, 1/2, 1) and 87 cm⁻¹ at q = (1/2, 0, 1/2). The softest has 64% of its kinetic energy on Cr and 36% on O, and moves the atoms mostly perpendicular to c. Here q is in the reciprocal axes of the conventional cell.", "Branches, with each element's share of their kinetic energy: 6 from 0 to 405 cm⁻¹ (48% Cu, 39% Cr, 13% O); 4 from 419 to 595 cm⁻¹ (85% O, 15% Cr); 2 from 605 to 727 cm⁻¹ (89% O). The widest gap between them spans 14 cm⁻¹. The lowest gap runs from 405 to 419 cm⁻¹, and the frequency of its upper edge is 1.04 times that of its lower edge.", "The mean frequency is 363 cm⁻¹. By element it is 163 for Cu, 295 for Cr and 497 for O. At 298 K the root-mean-square displacement along one axis, averaged over all directions, is 0.100 Å for Cu, 0.066 Å for Cr and 0.073 Å for O. On a superlattice under 10 Å across they may be off by 5% or more, since it has few of the long waves on which they rest.", "The zero-point energy is 67.5 meV per atom, and the vibrational free energy, with it, is 39 meV per atom at 298 K, −47 at 600 K and −218 at 1000 K. At 298 K the entropy is 19.7 and the heat capacity at constant volume 18.8 J/(K·mol of atoms), which is 75% of 3R. These leave out anharmonicity, thermal expansion and the spins' part.", "Dispersion: every mode's frequency in cm⁻¹ along three lines from Γ, in the reciprocal axes of the conventional cell, up to the wave that doubles the primitive cell. A point with * is interpolated. At ζ = 0 the modes have the field of a long wave along that line. On a superlattice under 10 Å across, a low mode with * can be off by half or more, as one was in HfVGe. The moments make some equivalent directions unlike. Each line is only one of those, and its indices don't say how it lies beside the spins' layers.", "Along (ζ, 0, 0), ζ = 0: 0 (×3), 138, 140, 373, 439, 450, 503, 579, 675, 686; ζ = 3/8*: 90, 102, 156, 182, 288, 346, 447, 464, 493, 543, 639, 664; ζ = 3/4*: 86, 107, 138, 180, 245, 302, 456, 471, 487, 544, 645, 687; ζ = 9/8*: 70, 88, 124, 134, 188, 311, 453, 463, 494, 527, 665, 707; ζ = 3/2: 77, 98, 154, 215, 270, 405, 437, 479, 504, 505, 609, 682.", "Along (ζ, ζ, 0), ζ = 0: 0 (×3), 138, 140, 374, 439, 450, 488, 590, 675, 687; ζ = 1/6*: 89, 102, 122, 197, 228, 322, 451, 459, 486, 560, 642, 663; ζ = 1/4*: 94, 100, 177, 243, 264, 296, 436, 482, 494, 533, 626, 656; ζ = 1/3*: 88, 100, 201, 231, 273, 348, 420, 495, 505, 518, 610, 660; ζ = 1/2: 77, 98, 154, 215, 270, 405, 437, 479, 504, 505, 609, 682.", "Along (0, 0, ζ), ζ = 0: 0 (×3), 138, 140, 373, 439, 450, 482, 514, 675, 727; ζ = 3/8*: 18, 18, 67, 135, 136, 365, 441, 452, 481, 512, 677, 726; ζ = 3/4*: 35, 35, 125, 126, 133, 340, 446, 457, 478, 508, 682, 723; ζ = 9/8*: 50, 50, 113, 113, 195, 302, 451, 462, 473, 502, 687, 720; ζ = 3/2: 58, 58, 106, 106, 247, 258, 454, 465, 471, 499, 689, 719."]}, "run_times": {"this_calculation": ["PBEsol single point, 21 runs (8 atoms, spin-polarised): from 3 s (100 k-points) to 80 s (288 k-points) on 4 vCPUs, summing to 8.9 min.", "PBEsol single point, 53 runs (spin-polarised): from 10 s (16 atoms, 144 k-points) to 4.5 min (48 atoms, 48 k-points) on 16 vCPUs, summing to 61 min.", "PBEsol relaxation (8 atoms, 100 k-points, spin-polarised, 6 steps): 36 s on 4 vCPUs (Intel Xeon).", "PBEsol single point with band energies (8 atoms, 420 k-points, bands at 210 k-points, spin-polarised): 7 s on 16 vCPUs (AMD EPYC).", "PBEsol single point with band energies, 2 runs (8 atoms, 420 k-points, spin-polarised): 7 s (bands at 11 k-points) and 9 s (bands at 64 k-points) on 4 vCPUs (AMD EPYC).", "PBEsol DFPT permittivity and Born charges with their ground state (8 atoms, 280 k-points, 672-point k-mesh for the field's response in a reduced basis, spin-polarised): 4.5 min on 16 vCPUs (Intel Xeon).", "phonopy, phonon spectrum and thermal properties from given force constants (4 atoms): 2 s on 4 vCPUs (AMD EPYC).", "phonopy, phonon dispersion from given force constants (4 atoms): 1 s on 4 vCPUs (AMD EPYC).", "Together these used 18 vCPU-hours."]}}